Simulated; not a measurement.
{"formula": "UMnGa5", "space_group": "P4/mmm", "property": "relaxed structure and formation energy", "method": {"name": "r²SCAN", "program": "dft", "known_error": "On compounds of Pa to Cm in our tests, with or without rVV10, it missed over 50 measured formation enthalpies by 0.07 to 0.08 eV per atom and 147 volumes by 2.2% on average. Its competing phases and elements may have used any of our builds. Put on one zero, their energies agreed within 0.13 meV per atom in nine of ten, but about one magnetic run in fifty ended in another state."}, "notes": ["A learned potential took the relaxation's first steps, and DFT finished it. No distortion of lower symmetry was looked for, except any that an order of spins or orbitals brings, so the crystal may be unstable against one.", "The values with spin–orbit coupling rest on a further run, with no atom moved and the spins started along c. All the others leave it out. With Pa to Cm we haven't tested the coupling's effect on the formation energy against measurement, and it can differ much between functionals and between programs.", "The hull is built from a list of measured and predicted phases of these elements, in the same method. Most of those were relaxed by a learned potential and then loosely by DFT, which in a few left the potential's cell as it was.", "In our tests the cohesive energies of 22 transition metals missed by 0.4 eV per atom on average, and a compound carries its elements' errors in proportion.", "In our tests the cohesive energies of Th to Cm missed by up to 1 eV per atom.", "The states at the Fermi level are averaged over about 0.1 eV.", "A label such as Ga1 counts that element's sites, in the structure's order.", "Our list of phases has no other structure of this formula, so none was compared.", "A partly filled 5f shell has several states in r²SCAN, and a calculation can end in one that is up to 0.1 eV per atom above the lowest, with another gap and another ranking of the magnetic orders. In our tests, r²SCAN's volumes for metals with moments on uranium ran from 4% too small to 7% too large.", "The moments on uranium are the spins alone, without the orbital moment, which opposes the spin and is usually as large or larger. The real moments on uranium, and their order, may be quite different, and in many such metals they vanish.", "Uranium has no stable isotope, so this crystal is radioactive.", "DFT can miss strong correlation in the 5f bands of uranium, so the real states at the Fermi level may be quite different.", "r²SCAN can give a metal moments that are too large, or that the real one lacks, and can choose the wrong order."], "caution": "Some of these results are doubtful; see the notes after them.", "values": {"formation_energy_eV_per_atom": -0.326, "energy_above_hull_meV_per_atom": 0, "cohesive_energy_eV_per_atom": 3.6, "band_gap_eV": 0.0, "states_at_fermi_level_per_eV_per_atom": 0.4, "unenhanced_sommerfeld_coefficient_mJ_per_K2_per_mol_of_atoms": 0.94, "density_g_per_cm3": 8.31, "volume_Å3_per_atom": 18.3, "magnetic_order": "antiferromagnetic", "kind_of_order_is_decided_in_this_method": false, "net_moment_μB_per_formula_unit": 0.0, "formation_energy_with_spin_orbit_eV_per_atom": -0.326, "band_gap_with_spin_orbit_eV": 0.0, "states_at_fermi_level_with_spin_orbit_per_eV_per_atom": 0.41, "dimensions_of_bonding": 3, "is_polar": false, "nearest_neighbours_Å": {"Mn–Ga": 2.55, "Ga–Ga": 2.69, "U–Ga": 3.0}, "neighbours": {"U": "12 Ga (8 at 3.00 and 4 at 3.06 Å) and 2 Mn at 3.43 Å", "Mn": "8 Ga at 2.55 Å and 2 U at 3.43 Å", "Ga1": "8 Ga at 3.00 Å and 4 U at 3.06 Å [cuboctahedron]", "Ga2": "2 Mn at 2.55 Å, 7 Ga (1 at 2.69, 2 at 3.00 and 4 at 3.06 Å) and 2 U at 3.00 Å"}, "lowest_mixture_of_other_formulas": [{"formula": "U4MnGa12", "space_group": "Im-3m", "share_of_atoms": 0.607, "formation_energy_eV_per_atom": -0.398, "structure_is_by_analogy": true}, {"formula": "MnGa4", "space_group": "Im-3m", "share_of_atoms": 0.298, "formation_energy_eV_per_atom": -0.14, "structure_is_from": "the Materials Project"}, {"formula": "MnGa", "space_group": "P4/mmm", "share_of_atoms": 0.095, "formation_energy_eV_per_atom": -0.236, "structure_is_from": "the Materials Project"}], "energy_above_that_mixture_meV_per_atom": -20}, "structure": {"cell": {"a": 4.321, "c": 6.861}, "sites": [["U", "1a", 0, 0, 0], ["Mn", "1b", 0, 0, 0.5], ["Ga", "1c", 0.5, 0.5, 0], ["Ga", "4i", 0, 0.5, 0.3039]], "relaxed_in": "r²SCAN", "before_relaxation": {"source": "a calculated one from the Alexandria database", "space_group": "P4/mmm", "cell": {"a": 4.334, "c": 6.728}, "sites": [["U", "1a", 0, 0, 0], ["Mn", "1b", 0, 0, 0.5], ["Ga", "1c", 0.5, 0.5, 0], ["Ga", "4i", 0, 0.5, 0.303]]}}, "notes_on_the_results": {"notes": ["The formation energy is relative to α-U, antiferromagnetic δ-Mn (lower in r²SCAN than its usual form) and α-Ga.", "The relaxed crystal is itself among the listed phases, one built by analogy.", "Its orders lie further apart than couplings of spins could put them, mostly by their fillings of the 5f orbitals, so the order is in doubt."]}, "run_times": {"relaxation_and_ground_state": ["The learned potential PET-OMat, first guess at the structure, which DFT may not use (7 atoms): 6 s on 4 vCPUs (AMD EPYC).", "r²SCAN single point, 5 runs: from 9 s (7 atoms, 384 k-points, light settings) to 26 s (14 atoms, 200 k-points, spin-polarised, light settings) on 4 vCPUs, summing to 93 s.", "r²SCAN single point, 5 runs (spin-polarised): from 12 s (14 atoms, 192 k-points, light settings) to 39 s (14 atoms, 320 k-points) on 16 vCPUs (Intel Xeon), summing to 1.8 min.", "r²SCAN relaxation, 4 runs (spin-polarised): from 50 s (7 atoms, 640 k-points, 4 steps) to 1.8 min (14 atoms, 144 k-points, 6 steps) on 16 vCPUs (Intel Xeon), summing to 5.1 min.", "r²SCAN single point, 7 runs (spin-polarised): from 21 s (7 atoms, 392 k-points, light settings) to 64 s (14 atoms, 192 k-points, light settings) on 4 vCPUs, summing to 4.6 min.", "r²SCAN single point with band energies (14 atoms, 320 k-points, bands at 108 k-points, spin-polarised): 24 s on 16 vCPUs (Intel Xeon).", "r²SCAN single point with density of states (14 atoms, 5×5×5 k-mesh, 10×10×10 k-mesh for the density of states, spin-polarised): 30 s on 16 vCPUs (Intel Xeon).", "r²SCAN+SOC single point with density of states (14 atoms, 5×5×5 k-mesh, 10×10×10 k-mesh for the density of states): 84 s on 16 vCPUs (Intel Xeon).", "Together these used 2.9 vCPU-hours."]}}